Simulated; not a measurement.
{"formula": "TlGaTe2", "space_group": "I4/mcm", "property": "phonon spectrum", "method": {"name": "harmonic phonons by finite displacements in r²SCAN+rVV10", "program": "The DFT code for the forces and phonopy 4.13 for the dynamical matrices, with our own scripts for the force constants, their interpolation and the sums", "known_error": "In our tests of r²SCAN on insulators without moments, the highest optical frequency at Γ, without any longitudinal shift, was typically 1.3% from the measured one (91 crystals) and the entropy at 298 K 1.2% (62), with nine in ten within about 6 and 4%, but one soft polar mode was 30% too low. Those tests had phonopy's usual interpolation, and not this one, which hasn't been tested against measurement. It's least sure for the softest sound waves, which it can make too stiff or too soft, and so for the displacements, above all in layers, chains or molecules."}, "notes": ["The force constants are from frozen waves at 4 distinct wavevectors, on a superlattice that is at least 13 Å across.", "The LO–TO splitting is from Born charges and ε∞ found by perturbation theory with r²SCAN.", "The sums over the modes are given whether or not the crystal survives to each temperature, and leave out anharmonicity and thermal expansion.", "An instability between the calculated wavevectors could be missed, as could a weak one to a uniform strain.", "The Debye temperature is that of a Debye spectrum with the same mean frequency, and can lie far from the usual one, which rests on the sound waves.", "Wavevectors q are in the reciprocal axes of the conventional cell. After ≡ comes the shortest equivalent one.", "The vibrations are calculated without spin–orbit coupling, which can shift them with such heavy atoms.", "The remaining notes are on the crystal's structure and ground state.", "Without spin–orbit coupling, a narrow gap in r²SCAN+rVV10 of a compound of Sb, Te, Hg or Tl can be too wide as well as too narrow.", "With spin–orbit coupling a gap in r²SCAN+rVV10 is usually too narrow, so it needn't be nearer the real one than the gap without."], "values": {"has_imaginary_modes": false, "highest_frequency_cm-1": 227, "optical_frequencies_at_gamma_cm-1": [22, 26, 26, 39, 42, 42, 67, 67, 81, 85, 86, 86, 107, 116, 137, 167, 167, 178, 196, 196, 227], "frequencies_at_zone_boundary_cm-1": {"q = (1/2, 1/2, 0)": [16, 23, 25, 27, 36, 39, 51, 54, 60, 65, 67, 74, 80, 87, 92, 107, 116, 137, 165, 168, 180, 196, 209, 227], "q = (0, 0, 1) ≡ (1, 0, 0)": [17, 24, 24, 34, 34, 50, 58, 58, 63, 63, 64, 68, 83, 83, 87, 107, 121, 137, 166, 166, 181, 206, 206, 225], "q = (1/2, 0, 1/2)": [28, 28, 30, 30, 47, 47, 55, 55, 58, 58, 73, 73, 77, 77, 90, 90, 130, 130, 168, 168, 200, 200, 210, 210]}, "dispersion_cm-1": {"(ζ, 0, 0)": {"ζ = 0": [0, 0, 0, 22, 26, 26, 39, 42, 52, 67, 67, 81, 85, 86, 95, 107, 116, 137, 167, 167, 178, 196, 207, 227], "ζ = 1/4*": [12, 14, 24, 26, 26, 28, 42, 46, 50, 67, 68, 78, 84, 87, 94, 107, 116, 137, 166, 167, 179, 198, 206, 227], "ζ = 1/2*": [15, 24, 25, 26, 39, 41, 45, 50, 55, 65, 68, 73, 83, 86, 91, 106, 117, 137, 166, 167, 180, 201, 206, 226], "ζ = 3/4*": [17, 25, 25, 32, 37, 47, 54, 56, 63, 64, 65, 68, 83, 85, 88, 107, 120, 137, 166, 166, 181, 205, 206, 225], "ζ = 1": [17, 24, 24, 34, 34, 50, 58, 58, 63, 63, 64, 68, 83, 83, 87, 107, 121, 137, 166, 166, 181, 206, 206, 225]}, "(ζ, ζ, 0)": {"ζ = 0": [0, 0, 0, 22, 26, 26, 39, 42, 52, 67, 67, 81, 85, 86, 95, 107, 116, 137, 167, 167, 178, 196, 207, 227], "ζ = 1/8*": [9, 9, 18, 24, 26, 26, 40, 43, 53, 67, 68, 79, 84, 88, 94, 107, 116, 137, 166, 167, 178, 196, 207, 227], "ζ = 1/4*": [14, 16, 26, 27, 31, 33, 39, 48, 54, 66, 71, 76, 82, 90, 91, 107, 116, 137, 166, 168, 179, 196, 208, 227], "ζ = 3/8*": [16, 21, 25, 27, 37, 37, 45, 55, 55, 65, 71, 73, 81, 88, 92, 107, 116, 137, 165, 168, 180, 196, 209, 227], "ζ = 1/2": [16, 23, 25, 27, 36, 39, 51, 54, 60, 65, 67, 74, 80, 87, 92, 107, 116, 137, 165, 168, 180, 196, 209, 227]}, "(0, 0, ζ)": {"ζ = 0": [0, 0, 0, 26, 26, 37, 39, 42, 42, 67, 67, 81, 85, 86, 86, 107, 116, 137, 167, 167, 196, 196, 209, 227], "ζ = 1/4*": [15, 15, 28, 28, 34, 44, 46, 46, 50, 63, 63, 78, 83, 87, 87, 92, 124, 135, 167, 167, 197, 197, 211, 222], "ζ = 1/2*": [20, 20, 33, 33, 46, 54, 55, 55, 57, 57, 71, 77, 77, 77, 87, 87, 130, 131, 168, 168, 200, 200, 208, 216], "ζ = 3/4*": [23, 23, 31, 35, 35, 54, 54, 55, 62, 62, 65, 69, 83, 85, 85, 98, 124, 135, 167, 167, 190, 204, 204, 222], "ζ = 1": [17, 24, 24, 34, 34, 50, 58, 58, 63, 63, 64, 68, 83, 83, 87, 107, 121, 137, 166, 166, 181, 206, 206, 225]}}, "density_of_states": {"bin_width_cm-1": 20, "percent_of_modes": [2, 18, 18, 15, 13, 2, 7, 0, 9, 6, 8, 2]}, "mean_frequency_cm-1": 96, "mean_frequency_by_element_cm-1": {"Tl": 38, "Ga": 156, "Te": 96}, "debye_temperature_of_the_mean_frequency_K": 185, "widest_gap_cm-1": 28, "branch_groups": [{"branches": 16, "range_cm-1": [0, 107], "kinetic_energy_percent": {"Te": 52, "Tl": 37, "Ga": 10}}, {"branches": 2, "range_cm-1": [116, 137], "kinetic_energy_percent": {"Te": 97}}, {"branches": 2, "range_cm-1": [165, 168], "kinetic_energy_percent": {"Ga": 68, "Te": 32}}, {"branches": 4, "range_cm-1": [178, 227], "kinetic_energy_percent": {"Ga": 73, "Te": 27}}], "zero_point_energy_meV_per_atom": 17.9, "vibrational_free_energy_meV_per_atom": {"50 K": 15, "100 K": 5, "200 K": -29, "298 K": -76, "600 K": -262, "1000 K": -570}, "vibrational_entropy_J_per_K_mol_atoms": {"50 K": 12.6, "100 K": 25.0, "200 K": 40.5, "298 K": 50.1, "600 K": 67.3, "1000 K": 80.0}, "isochoric_heat_capacity_J_per_K_mol_atoms": {"50 K": 14.7, "100 K": 20.6, "200 K": 23.6, "298 K": 24.3, "600 K": 24.8, "1000 K": 24.9}, "isochoric_specific_heat_at_298_K_J_per_g_K": 0.184, "mean_on_site_force_constant_N_per_m": {"Tl": 22, "Ga": 116, "Te": 86}, "rms_displacement_along_one_axis_at_298_K_Å": {"Tl": 0.197, "Ga": 0.123, "Te": 0.12}, "rms_displacement_along_one_axis_at_0_K_Å": {"Tl": 0.051, "Ga": 0.047, "Te": 0.042}, "rms_displacement_by_axis_at_298_K_Å": {"Tl": {"c": 0.176, "perpendicular to c": 0.206}, "Ga": {"c": 0.101, "perpendicular to c": 0.133}, "Te": {"c": 0.114, "perpendicular to c": 0.122}}}, "measured": ["Measured: Debye temperature 155 K (TlSe type)."], "structure": {"cell": {"a": 8.465, "c": 6.837}, "sites": [["Tl", "4a", 0, 0, 0.25], ["Ga", "4b", 0, 0.5, 0.25], ["Te", "8h", 0.1691, 0.6691, 0]], "relaxed_in": "r²SCAN+rVV10", "starting_structure": "a measured one from the Crystallography Open Database"}, "ground_state": {"method": "r²SCAN+rVV10", "program": "dft", "energy_above_hull_meV_per_atom": 0, "magnetic_order": "none"}, "notes_on_the_results": {"notes": ["For the interpolation, each force constant, apart from the dipoles' part, which is summed by Ewald's method, is shared among its pair's periodic images, with weights that fall as the seventh power of their distance, and the shares are then adjusted to meet Born and Huang's conditions of rotational invariance and zero stress. That leaves the modes at the superlattice's own wavevectors as they were calculated.", "The optical frequencies at Γ are without the shift of the longitudinal modes, which takes none above the highest.", "The zone's boundary is listed only where a wave doubles the cell. The softest mode there has 99% of its kinetic energy on Tl, and moves the atoms mostly along c. Tl moves furthest.", "The dispersion's lines are in the reciprocal axes of the conventional cell, and run from Γ up to the wave that doubles the primitive cell. A point with * is interpolated, which is least sure for the lowest branches, and can make a real mode imaginary, or an imaginary one real. At ζ = 0 the longitudinal modes have their shift for that direction."]}, "run_times": {"this_property": ["r²SCAN+rVV10 single point (8 atoms, 6×6×6 k-mesh): 15 s on 4 vCPUs (AMD EPYC).", "r²SCAN+rVV10 single point, 19 runs: from 15 s (8 atoms, 6×6×6 k-mesh) to 42 s (16 atoms, 108 k-points) on 16 vCPUs (AMD EPYC), summing to 9.1 min.", "r²SCAN DFPT permittivity and Born charges with their ground state (8 atoms, 192 k-points, further k-points of its own for the field's response): 49 s on 16 vCPUs (Intel Xeon).", "phonopy, phonon spectrum and thermal properties from given force constants (8 atoms): 2 s on 4 vCPUs (AMD EPYC).", "phonopy, phonon spectrum and thermal properties from given force constants (8 atoms): 8 s on 1 vCPU (Intel Xeon).", "phonopy, phonon density of states from given force constants (8 atoms): 3 s on 1 vCPU (Intel Xeon).", "phonopy, phonon dispersion from given force constants (8 atoms): 1 s on 1 vCPU (Intel Xeon).", "Together these used 2.7 vCPU-hours."]}}